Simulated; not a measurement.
{"formula": "Ca2MgSi2O7", "space_group": "P-42_1m", "property": "the elastic constants, and the bulk, shear and Young's moduli", "method": {"name": "small strains, starting from the crystal as relaxed in vdW-DF2", "program": "VASP 6.6.1", "run_in": "vdW-DF2", "as_run": ["VASP strained the relaxed crystal, in vdW-DF2."], "in_general": "The cell is strained slightly along each independent direction, its atoms are relaxed, and the elastic constants are read from the stresses, in the ground state's own method and magnetic order. The moduli are Hill's means for a dense polycrystal at 0 K. They say how a perfect crystal gives at first, and nothing of when it yields or breaks. Our DFT code, VASP or ABINIT gives the forces and stresses, and our own scripts fit the constants to them. Outside our DFT code they also relax the atoms, and they correct VASP's stress for its cutoff."}, "notes": ["VASP strained the relaxed crystal, in vdW-DF2."], "values": {"bulk_modulus_in_GPa": 88, "shear_modulus_in_GPa": 37, "Young's_modulus_in_GPa": 97}, "structure": {"cell": {"a": 7.949, "c": 5.083}, "sites": [["Ca", "4e", 0.169, 0.669, 0.4966], ["Mg", "2a", 0, 0, 0], ["Si", "4e", 0.3592, 0.8592, 0.0673], ["O", "2c", 0, 0.5, 0.8143], ["O", "4e", 0.3581, 0.8581, 0.7483], ["O", "8f", 0.0822, 0.1848, 0.7839]], "relaxed_in": "vdW-DF2", "starting_structure": "a calculated one from the Materials Project"}, "notes_on_the_results": {"notes": ["Elastic constants in GPa (atoms relaxed under strains of about 1%, x along a and y in the plane of a and b): C₁₁ = 146, C₁₂ = 81.3, C₁₃ = 47.2, C₃₃ = 154, C₄₄ = 24.2, C₆₆ = 60.4.", "A polycrystal, by Hill's mean: bulk modulus 88.4 GPa, shear modulus 36.9 GPa, Young's modulus 97.1 GPa, Poisson's ratio 0.32."]}, "run_times": {"this_calculation": ["The learned potential PET-OMat, finite-difference Hessian to precondition DFT's relaxation, 5 runs (24 atoms): 13 to 19 s each on 4 vCPUs (Intel Xeon), summing to 87 s.", "VASP, vdW-DF2 relaxation in a fixed cell for the elastic constants, 5 runs (24 atoms, 54 k-points): from 4.2 min (3 steps) to 7.8 min (5 steps) on 32 vCPUs, summing to 29 min.", "Together these used 16 vCPU-hours."]}}